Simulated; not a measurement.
{"formula": "TlNdAg2S3", "space_group": "Pnma", "property": "Bader charges", "method": {"name": "r²SCAN, with Bader's analysis of the density", "program": "our DFT code", "known_error": "In our tests on ten compounds of lanthanides with 4f in the core, our DFT code's charge on the lanthanide was 0.03 to 0.08 e higher than VASP's, and no other element's differed by more."}, "notes": ["Sites are numbered by element in the order of the structure's list, and are given only where an element's atoms differ by 0.05 e or more.", "A Bader charge is not an oxidation state: in a salt it's usually smaller, and in an alloy it also counts how the atoms share the space.", "Our own script averages the atoms' charges, and gives any maximum of the density on a bond between two like atoms of a non-metal or metalloid to those atoms.", "The values leave out spin–orbit coupling.", "The remaining notes are on the crystal's structure and ground state.", "Nd is calculated as trivalent, with its 4f electrons held in the core, so their moment and levels are left out. Its PAW file is pslibrary's, regenerated with an added f projector that was set by agreement with VASP.", "r²SCAN puts Cu's and Ag's filled d levels too high, so such a compound's gap is typically 0.6 to 1.1 eV too narrow, and can close.", "The ground state's values with spin–orbit coupling are our DFT code's without it, plus the changes that VASP finds in r²SCAN, since our DFT code can't add it with our PAW files that hold 4f electrons in the core."], "structure": {"cell": {"a": 13.887, "b": 4.188, "c": 11.47}, "sites": [["Tl", "4c", 0.2305, 0.25, 0.0443], ["Ag", "4c", 0.1733, 0.25, 0.7743], ["Ag", "4c", 0.4629, 0.25, 0.5885], ["Nd", "4c", 0.0208, 0.25, 0.3365], ["S", "4c", 0.0985, 0.25, 0.5683], ["S", "4c", 0.3551, 0.25, 0.7671], ["S", "4c", 0.4109, 0.25, 0.3733]], "relaxed_in": "r²SCAN", "starting_structure": "a measured one from the Crystallography Open Database"}, "values": {"mean_charges_e": {"Tl": 0.61, "Ag": 0.36, "Nd": 1.95, "S": -1.09}, "charges_of_unlike_sites_e": {"S1": -1.22, "S2": -1.1, "S3": -0.96}, "mean_basin_volumes_Å3": {"Tl": 28.7, "Ag": 19.6, "Nd": 18.9, "S": 26.6}}, "ground_state": {"method": "r²SCAN", "program": "our DFT code", "energy_above_hull_meV_per_atom": 0, "magnetic_order_without_4f_moments": "none"}, "run_times": {"this_property": ["Our DFT code, r²SCAN single point with Bader charges (28 atoms, 56 k-points): 22 s on 16 vCPUs (AMD EPYC)."]}}